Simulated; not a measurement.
{"formula": "Dy2O2Te", "space_group": "I4/mmm", "property": "lattice thermal conductivity", "of": {"temperature_K": 300}, "method": {"name": "harmonic phonons by finite displacements in r²SCAN", "program": "Our DFT code for the forces and phonopy 4.13 for the interpolation, with our own scripts for the force constants and sums", "known_error": "In our tests of r²SCAN, 11 of 136 crystals with a measured structure had an imaginary mode, and in 7 crystals whose lowest mode was at 20i to 73i cm⁻¹, VASP's lay within 9 cm⁻¹ of it."}, "notes": ["Wavevectors q are in the reciprocal axes of the conventional cell.", "Our tests of these vibrations against measurement had no crystal with a partly filled 4f shell in the core.", "The values leave out spin–orbit coupling.", "The remaining notes are on the crystal's structure and ground state.", "A real form can lie above another if it is made at high pressure or temperature. DFT can also misrank two forms, as r²SCAN puts rutile above anatase, and hcp Co above bcc.", "Dy is calculated as trivalent, with its 4f electrons held in the core, so their moment and levels are left out. Its PAW file is pslibrary's, regenerated with an added f projector that was set by agreement with VASP.", "The gap in r²SCAN is typically 20 to 30% too narrow, by our tests.", "The ground state's values with spin–orbit coupling are our DFT code's without it, plus the changes that VASP finds in r²SCAN, since our DFT code can't add it with our PAW files that hold 4f electrons in the core."], "caution": "The crystal's structure or ground state is in some doubt; see the notes after the results.", "values": {"conductivity_W_per_m_K": null}, "structure": {"cell": {"a": 3.911, "c": 12.439}, "sites": [["Dy", "4e", 0, 0, 0.3372], ["O", "4d", 0, 0.5, 0.25], ["Te", "2a", 0, 0, 0]], "relaxed_in": "r²SCAN", "starting_structure": "a measured one from the Crystallography Open Database"}, "ground_state": {"method": "r²SCAN", "program": "our DFT code", "energy_above_hull_meV_per_atom": 8, "magnetic_order_without_4f_moments": "none"}, "notes_on_the_results": {"notes": ["No conductivity was calculated, since the Boltzmann equation needs every phonon to be real.", "There are imaginary modes at 2 of the 10 wavevectors that were calculated. The lowest calculated mode is 33i cm⁻¹ at q = (1/2, 0, 1/2). It has 100% of its kinetic energy on Te, and moves the atoms mostly perpendicular to c. Te moves furthest. So the crystal would distort at 0 K, unless zero-point motion prevents it. Heat can make such a structure stable, which harmonic phonons can't show.", "The remaining notes are on the crystal's structure and ground state.", "The crystal lies 8 meV per atom above another structure of this formula, one from our own calculations in space group Pnma."]}, "run_times": {"this_property": ["Our DFT code, r²SCAN single point, 18 runs: from 10 s (5 atoms, 256 k-points) to 37 s (10 atoms, 128 k-points) on 4 vCPUs (AMD EPYC), summing to 8.7 min.", "Our DFT code, r²SCAN single point, 18 runs (20 atoms, 64 k-points): 19 to 33 s each on 16 vCPUs (AMD EPYC), summing to 7.3 min.", "Our DFT code, r²SCAN DFPT permittivity and Born charges with their ground state (5 atoms, 147 k-points, 256-point k-mesh for the field's response in a reduced basis, 1,440-point k-mesh for the sum of the electric susceptibility): 2.4 min on 4 vCPUs (AMD EPYC).", "phonopy, phonon spectrum and thermal properties from given force constants (5 atoms): 2 s on 4 vCPUs (Intel Xeon).", "phonopy, phonon density of states from given force constants (5 atoms): 2 s on 4 vCPUs (Intel Xeon).", "Together these used 2.7 vCPU-hours."]}}